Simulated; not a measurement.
{"formula": "PbInTiBr6", "space_group": "P1", "property": "refractive index and optical absorption", "method": {"name": "r²SCAN+U+rVV10 by independent particles, moved to HSE06's gap, without excitons, local fields, phonons or spin–orbit coupling", "program": "dft", "known_error": "We have no test on magnets, and in our tests on 54 other crystals with direct gaps over 1.2 eV, it missed the refractive index measured below the gap by 3% on average."}, "notes": ["In a magnet one shift for all transitions is crude, and those within an ion's own shell, which colour many such crystals, are missing. Local fields would lower the index and the absorption most for light polarised perpendicular to its layers. In our tests on four layered semiconductors, that index less the one within the layers was 0.2 to 0.6 too high, so a large birefringence may be half the real one, and a small one many times too small or of the wrong sign. If p, d or f levels of Pb form a band edge, spin–orbit coupling mixes them, which can brighten a weak or forbidden transition, though not one that parity forbids, and can shrink the spread between polarisations.", "HSE06 can hold up moments and open a false gap in a compound that is really a metal, as many with one d electron or a mixed valence are.", "The onsets share the error of HSE06's gap. In our tests on 44 magnetic insulators of 3d metals, HSE06 missed the measured gap, mostly an edge of absorption, by 0.7 eV on average, and was usually too wide.", "Coordinates of k are in the reciprocal axes of the conventional cell.", "The remaining notes are on the crystal's structure and ground state.", "In our tests on five chlorides and bromides, the gap in r²SCAN with a U was up to 1.5 eV too narrow.", "r²SCAN+U+rVV10 can choose the wrong magnetic order, or give one to a crystal that really has none.", "A U can give moments to a compound with one d electron that really has none, as it does the metal SrVO₃, and VO₂, whose ions really pair.", "With a U, an order of the d orbitals can distort a crystal far more than it really does."], "caution": "The crystal's structure or ground state is in some doubt; see the notes after the results.", "values": {"refractive_index_at_long_wavelengths": 2.21, "electronic_permittivity": 4.87, "refractive_index_at_589_nm": 2.36, "refractive_index_at_589_nm_by_polarisation": {"at 11° from a": 2.25, "nearly perpendicular to the ac plane": 2.37, "at 12° from c": 2.45}, "birefringence_at_long_wavelengths": 0.138, "birefringence_at_589_nm": 0.205, "abbe_number": null, "onset_of_direct_absorption_at_1_per_μm_eV": 2.33, "onset_above_band_gap_eV": 0.12, "onset_of_direct_absorption_at_10_per_μm_eV": 3.1, "direct_absorption_at_589_nm_per_μm": 0, "efficiency_of_an_ideal_solar_cell_0.5_μm_thick_by_direct_absorption_percent": 13.4}, "structure": {"cell": {"a": 6.011, "b": 7.243, "c": 7.259, "alpha": 60.75, "beta": 89.57, "gamma": 89.92}, "sites": [["Pb", "1a", 0, 0, 0], ["In", "1a", 0.7288, 0.6765, 0.6677], ["Ti", "1a", 0.9143, 0.3403, 0.3324], ["Br", "1a", 0.1425, 0.0015, 0.415], ["Br", "1a", 0.1446, 0.4245, 0.5742], ["Br", "1a", 0.1466, 0.5871, 0.9972], ["Br", "1a", 0.6597, 0.1143, 0.668], ["Br", "1a", 0.6611, 0.2346, 0.1123], ["Br", "1a", 0.6616, 0.6736, 0.2275]], "relaxed_in": "r²SCAN+U+rVV10 (U = 1.4 eV on Ti)", "starting_structure": "a calculated one from the Alexandria database"}, "ground_state": {"method": "r²SCAN+U+rVV10", "program": "dft", "energy_above_hull_meV_per_atom": 27, "magnetic_order": "ferromagnetic", "kind_of_order_is_decided_in_this_method": false}, "notes_on_the_results": {"notes": ["Every transition is moved up by 0.77 eV, which makes the least direct gap 2.22 eV, as in HSE06. That is also its band gap, to within 0.02 eV.", "The transition across r²SCAN+U+rVV10's least direct gap, at the zone-boundary point k = (0.5, 0, 0), is weak: its Kane energy 2|p|²/m is 0.02 eV, as a mean over polarisations. The first transition at that point whose mean Kane energy is 1 eV or more lies 2.59 eV higher.", "Some polarisation reaches 1 per μm at 2.30 eV, and at 2.39 eV all of them do, a spread of 0.09 eV. The first polarisation lies at 15° from c and the last at 25° from a, 77° apart.", "Up to 9 eV, the mean ε₂, smoothed by 0.1 eV, has peaks of 0.49 at 2.5 eV, 1.1 at 3.1 eV, 1.4 at 3.5 eV and 11 at 5.9 eV.", "The mean index rises by 0.0932 from 656 to 486 nm, for an Abbe number of 14.6, which doesn't count, since the crystal absorbs at or near those wavelengths.", "Sunlight (AM1.5G) offers 10.5 mA/cm² above the band gap of 2.21 eV, of which a film 500 nm thick on a mirror, with no reflection at its front, absorbs 7.7. With only the radiative loss of a perfect absorber with that gap, a film's efficiency would be 13.4%.", "The remaining notes are on the crystal's structure and ground state.", "The crystal's relaxation moved far from the starting structure.", "The crystal's relaxation began in space group P312 with 9 atoms in the primitive cell, and didn't keep that symmetry.", "The magnetic order is undecided, since the lowest states are too close to rank with confidence.", "The gap depends on the order: in r²SCAN+U+rVV10 and on the same k-points, another state, with opposed spins and no net moment, has a gap that is 0.13 eV wider."]}, "run_times": {"this_property": ["HSE06 single point with band energies (9 atoms, 36 k-points, bands at 7 k-points, spin-polarised): 1.9 min on 16 vCPUs (Intel Xeon).", "r²SCAN+U+rVV10 single point with independent-particle optics (9 atoms, 160 k-points, 95 bands, k·p interpolation between the k-points, spin-polarised): 3.2 min on 16 vCPUs (Intel Xeon).", "r²SCAN+U+rVV10 single point with independent-particle optics (9 atoms, 160 k-points, 1 k-point for the optics, 20 empty bands, spin-polarised): 2.4 min on 16 vCPUs (Intel Xeon).", "Together these used 2.0 vCPU-hours."]}}